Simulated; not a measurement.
{"step": "IrO(hfac)* → IrO* + hfac*", "abbreviations": {"hfac": "hexafluoroacetylacetonate, C5HO2F6"}, "face": "Ir(100)", "about": "Part of a network of reactions for the thermal atomic layer deposition of Ir on itself. The slab was cut from the crystal at rev-vdW-DF2's lattice (a = 3.859 Å), and is 7.7 Å thick, with its lowest 60% of atoms held. In rev-vdW-DF2 its surface energy is 22% above that of the lowest face that was tried, (111). In rev-vdW-DF2's tests of this slab with Cl, CO and an adatom, a finer k-mesh than the energies' moved an energy of adsorption by up to 0.009 eV (0.5%), a wider cell (where the site was the same) by 0.02 eV (0.9%), and more held layers by 0.06 eV (3.3%), where the percentages are of those energies' mean size. This face is as it was cut. A real clean Ir(100) takes on a denser, nearly hexagonal top layer, which many adsorbates undo, and which wasn't calculated.", "method": "Plane-wave PAW DFT in our DFT code. rev-vdW-DF2 made the structures and vibrations, from starts that learned potentials proposed, and r²SCAN+rVV10, optB88-vdW and RPBE are single points on those structures. optB88-vdW is close kin to rev-vdW-DF2, so their agreement shows little, and RPBE has no dispersion, so it binds large fragments too weakly. A star marks what is adsorbed. Each fragment is alone in its cell on a clean face, where a film that grows is crowded and rough. Energies are electronic, with no zero-point energy unless they say so. The slab is Ir125, with its lowest 75 atoms held, in a cell of 1.86 nm² by 25 Å, with a dipole correction. Its k-mesh is 2×2 shifted for structures and 3×3 shifted for energies, which are extrapolated from a Gaussian smearing of 0.2 eV. Each energy had a search for lower electronic states. rev-vdW-DF2's also tested for a magnet, and the other methods have spin only where it found one. Wavenumbers are with the slab held still, so by the reduced mass the stretch of a bond to one of its atoms is too low, by up to about half where that atom is much the lighter. Reactants and products are each at their lowest found, and apart, from runs that aren't among those timed here. Atoms count as bonded within 1.22 times the sum of their covalent radii plus 0.1 Å, and hollows of different stacking aren't told apart.", "search": "The learned potential PET-MAD began 32 scans, and refined the lowest, which it also tried at 24 other places. Another learned potential climbed from 32 copies of the lowest tops. DFT tried 2 of the lowest paths, and a lower one may exist. Moves between sites and conformers are taken to be faster than the step. One calculator jumped between all these structures, which is the likely cause of any warning on its trajectory's energy.", "known_errors": ["Against 15 barriers of small molecules on Ru, Rh, Ir and NiAl, derived from measurements (three are those of functionals that match molecular beams, one of them RPBE), the mean absolute error was 0.41 eV (46% of the mean size) in rev-vdW-DF2, 0.50 (55%) in r²SCAN+rVV10, 0.35 (39%) in optB88-vdW and 0.16 (18%) in RPBE. On average rev-vdW-DF2 put the 7 from the gas 0.56 eV (77%) too low, the 5 splittings on the surface 0.29 eV (31%) too low and the 3 recombinations 0.28 eV (22%) too high. In rev-vdW-DF2, 29 differences between them of over 0.2 eV (0.87 on average) were 58% off, and 86% had the right sign. So rev-vdW-DF2 missed our pass mark (0.2 eV and 25%, with differences under 50% off and 85% right in sign). RPBE met it. Trends between faces are barely tested. No measured case had a halogen, a precursor or a large ligand, or was on Mo or a silicide.", "In all 26 whole reactions that were checked against tabulated enthalpies (of metal halides, carbonyls and RuO₄), all four methods put the way from the gaseous precursor to the film too far uphill, by a mean 1.6 to 1.9 eV a molecule (47% to 57% of the mean size). Their spread doesn't show this error, and how it's shared among the steps is unknown.", "A random 162 steps were searched again on PET-MAD alone, about three times as hard and from another seed. In rev-vdW-DF2 its top was over 0.1 eV lower (about 14% of a typical barrier) in 24, and that much higher in 11. Only 10 of the lower ones were converged saddles that lead to the products, and those were at most 0.5 eV lower.", "As a test of the program alone, VASP made r²SCAN+rVV10 single points on the same structures for 1099 steps of smaller fragments without spin. Its barriers differed from our DFT code's by a mean 0.004 eV (0.6% of their mean size), and by at most 0.03."], "outcome": "The top is a saddle that was converged on DFT's forces, with a negative curvature along its mode. DFT relaxations from its two sides gave the structures before and after it. Those could stop at 0.05 eV/Å, so either may be a shelf and no true minimum. The saddle's mode hardly changes the reacting Ir–O distance, so it's mainly another motion, such as a turn, a slide or an approach to the slab.", "top_above_the_reactants_eV": {"rev-vdW-DF2": 0.43, "r²SCAN+rVV10": 0.52, "optB88-vdW": 0.43, "RPBE": 0.31, "range": "0.21 eV, 50% of their mean size (0.09 eV without RPBE)"}, "reaction_energy_eV": {"rev-vdW-DF2": -1.1, "r²SCAN+rVV10": -1.1, "optB88-vdW": -1.08, "RPBE": -1.46, "range": "0.38 eV, 32% of their mean size (0.02 eV without RPBE)", "signs": "agree"}, "rates": {"about": "By transition-state theory, at kT/h over the highest in free energy of the top and the two sides, with no tunnelling, diffusion or count of equivalent paths. Where two fragments meet, a constant is per site, and is to be multiplied by both coverages. The adsorbate's atoms vibrate harmonically on a rigid slab, with imaginary modes and those under 50 cm⁻¹ raised to that, which understates the entropy of what is loosely bound.", "°C": [200, 300, 400], "forward": {"rev-vdW-DF2_zero_point_change_to_the_top_eV": -0.01, "rev-vdW-DF2_prefactor_over_the_top_at_300_°C_per_s": "9.2e+12", "log10_rate_constant_per_s": {"rev-vdW-DF2": [8.5, 9.3, 9.9], "r²SCAN+rVV10": [7.6, 8.5, 9.2], "optB88-vdW": [8.6, 9.4, 9.9], "RPBE": [9.8, 10.4, 10.8], "range": [2.2, 1.9, 1.6], "range_without_RPBE": [1.0, 0.9, 0.7]}}, "backward": {"rev-vdW-DF2_zero_point_change_to_the_top_eV": -0.02, "rev-vdW-DF2_prefactor_over_the_top_at_300_°C_per_s": "3.4e+12", "log10_rate_constant_per_s": {"rev-vdW-DF2": [-3.6, -0.8, 1.2], "r²SCAN+rVV10": [-4.5, -1.6, 0.6], "optB88-vdW": [-3.4, -0.6, 1.4], "RPBE": [-6.1, -2.9, -0.6], "range": [2.7, 2.3, 2.0], "range_without_RPBE": [1.1, 1.0, 0.8]}}}, "in_rev-vdW-DF2": {"apart": {"IrO(hfac)*": "Ir to 4 Ir; O to 1 Ir (×3); C to 1 Ir (×3)", "IrO*": "Ir to 4 Ir", "hfac*": "O to 1 Ir (×2); C to 1 Ir (×2); C to 2 Ir"}, "along_the_path": {"before": {"eV_against_the_top_on_the_structures_mesh": -0.43, "parting_Ir1–O8_Å": 2.12, "bonded": "Ir to 4 Ir; O to 1 Ir (×3); C to 1 Ir (×3)"}, "top": {"eV_against_the_top_on_the_structures_mesh": 0.0, "parting_Ir1–O8_Å": 2.13, "bonded": "Ir to 4 Ir; O to 1 Ir (×2); C to 1 Ir (×3)"}, "after": {"eV_against_the_top_on_the_structures_mesh": -1.0, "parting_Ir1–O8_Å": 2.82, "bonded": "Ir to 4 Ir; O to 1 Ir (×2); C to 1 Ir (×3)"}}, "at_the_top": {"bonds_to_the_slab_Å": {"Ir1–Ir(s)": [2.55, 2.62, 2.74, 2.81], "O3–Ir(s)": [2.01], "C4–Ir(s)": [2.13], "C5–Ir(s)": [2.27], "C7–Ir(s)": [2.13], "O8–Ir(s)": [2.07]}, "own_bonds_Å": {"Ir1–O2": 1.74, "O3–C4": 1.36, "C4–C5": 1.49, "C5–C7": 1.47, "Ir1–O8": 2.13, "C7–O8": 1.41, "C7–C9": 1.53, "C9–F10": 1.36, "C9–F11": 1.35, "C9–F12": 1.35, "C4–C13": 1.54, "C13–F14": 1.35, "C13–F15": 1.35, "C13–F16": 1.35}, "bader_charge_e": -1.05, "bader_charges_e": {"Ir1": 0.71, "O2": -0.63, "O3": -0.93, "C4": 0.53, "C5": -0.11, "C7": 0.42, "O8": -0.93, "C9": 1.77, "F10": -0.61, "F11": -0.64, "F12": -0.63, "C13": 1.76, "F14": -0.64, "F15": -0.63, "F16": -0.61}, "work_function_eV": {"clean": 5.81, "with_it": 5.98}, "d_band_centre_of_the_bonded_atoms_when_clean_eV": -2.03, "largest_move_of_a_slab_atom_Å": 0.17, "wavenumbers_cm-1": "108i 52 53 61 65 67 73 80 98 118 144 162 176 211 226 236 267 308 365 376 403 416 468 480 506 516 550 576 606 666 691 743 768 781 852 897 954 968 1067 1082 1090 1107 1140 1154 1184 1207 1345 3078", "structure_Å": "Ir1 0.00 0.00 1.86; O2 -1.26 -0.83 2.72; O3 1.74 4.10 1.98; C4 3.10 3.98 2.03; C5 3.72 2.62 2.04; H6 4.70 2.61 2.52; C7 3.01 1.34 2.09; O8 1.60 1.39 2.04; C9 3.49 0.37 3.18; F10 3.01 0.78 4.38; F11 3.06 -0.89 2.98; F12 4.84 0.35 3.26; C13 3.66 4.90 3.13; F14 5.01 4.87 3.19; F15 3.28 6.18 2.97; F16 3.20 4.49 4.34; Ir(s) -1.58 -1.31 0.05; Ir(s) -1.57 1.45 0.04; Ir(s) 1.19 -1.34 0.05; Ir(s) 1.12 1.48 0.02; Ir(s) 1.16 4.20 0.06; Ir(s) 3.92 4.21 0.08; Ir(s) 3.92 1.37 0.16"}}, "notes": ["Whatever has over nine atoms other than H is in a wider cell than the rest. Each energy is taken against its own cell's clean slab."], "run_times": ["a search for a fragment's poses with the learned potential PET-MAD (141 atoms): 1,285 s on 16 vCPUs (AMD EPYC).", "a search for a step's saddles with the learned potential PET-MAD (141 atoms): 2,445 s on 16 vCPUs (AMD EPYC).", "rev-vdW-DF2 search for a saddle and its ends in our DFT code, with the learned potential PET-MAD choosing the steps, 2 runs (141 atoms): 2,698 to 3,743 s each on 16 vCPUs (AMD EPYC, Intel Xeon).", "rev-vdW-DF2 relaxation of a slab in our DFT code (125 atoms): 186 s on 16 vCPUs (Intel Xeon).", "a run of our DFT code that needed more memory, 2 runs (125 to 141 atoms): 373 to 450 s each on 16 vCPUs (AMD EPYC, Intel Xeon).", "rev-vdW-DF2 single point on a slab in our DFT code, with a search for lower electronic states, 2 runs (125 to 141 atoms): 775 to 863 s each on 32 vCPUs (AMD EPYC, Intel Xeon).", "r²SCAN+rVV10 single point on a slab in our DFT code, with a search for lower electronic states, 2 runs (125 to 141 atoms): 405 to 1,706 s each on 16 vCPUs (AMD EPYC, Intel Xeon).", "optB88-vdW single point on a slab in our DFT code, with a search for lower electronic states, 2 runs (125 to 141 atoms): 155 to 253 s each on 16 vCPUs (AMD EPYC).", "RPBE single point on a slab in our DFT code, with a search for lower electronic states, 2 runs (125 to 141 atoms): 231 to 275 s each on 16 vCPUs (Intel Xeon).", "rev-vdW-DF2 single point on a slab in our DFT code, with a search for lower electronic states (125 atoms): 291 s on 16 vCPUs (Intel Xeon).", "searches for saddles and their ends with a learned potential, and not DFT (141 atoms): 30 s on one shared H100.", "rev-vdW-DF2 force constants of an adsorbate by finite differences in our DFT code, 3 runs (141 atoms): 1,378 to 2,077 s each on 16 vCPUs (AMD EPYC)."]}